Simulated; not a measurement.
{"step": "H2O* + I* → HI* + OH*", "face": "CoSi(100)", "about": "Part of a network of reactions for the thermal atomic layer deposition of CoSi on itself. The slab was cut from the crystal at rev-vdW-DF2's lattice (a = 4.419 Å), and is 7.5 Å thick, with its lowest 50% of atoms held and Co and Si outermost. In rev-vdW-DF2 it had the lowest surface energy, by only 1 to 3%, of 29 endings of 6 low-index faces that aren't polar, each in its smallest cell, at chemical potentials midway between those of the film's equilibria with its two neighbouring solids. In rev-vdW-DF2's tests of this slab with Cl, CO and an adatom, a finer k-mesh than the energies' moved an energy of adsorption by up to 0.008 eV (0.5%), a wider cell (where the site was the same) by 0.005 eV (0.3%), and more held layers by 0.01 eV (0.7%), where the percentages are of those energies' mean size. The clean slab has no moment in rev-vdW-DF2, but r²SCAN+rVV10 has a magnetic state that is 20 meV an atom lower, which isn't used.", "method": "Plane-wave PAW DFT in our DFT code. rev-vdW-DF2 made the structures and vibrations, from starts that learned potentials proposed, and r²SCAN+rVV10, optB88-vdW and RPBE are single points on those structures. optB88-vdW is close kin to rev-vdW-DF2, so their agreement shows little, and RPBE has no dispersion, so it binds large fragments too weakly. A star marks what is adsorbed. Each fragment is alone in its cell on a clean face, where a film that grows is crowded and rough. Energies are electronic, with no zero-point energy unless they say so. The slab is Co48Si48, with its lowest 48 atoms held, in a cell of 1.17 nm² by 25 Å, with a dipole correction. Its k-mesh is 2×2 shifted for structures and 3×3 for energies, which are extrapolated from a Gaussian smearing of 0.2 eV. Each energy had a search for lower electronic states. rev-vdW-DF2's also tested for a magnet, and the other methods have spin only where it found one. Wavenumbers are with the slab held still, so by the reduced mass the stretch of a bond to one of its atoms is too low, by up to about half where that atom is much the lighter. Reactants and products are each at their lowest found, and apart, from runs that aren't among those timed here. Atoms count as bonded within 1.22 times the sum of their covalent radii plus 0.1 Å, and hollows of different stacking aren't told apart.", "search": "The learned potential PET-MAD began 18 scans and 40 guesses with the bonds half made, and refined the lowest, which it also tried at 24 other places. Another learned potential climbed from 32 copies of the lowest tops. DFT tried 3 of the lowest paths, and a lower one may exist. Moves between sites and conformers are taken to be faster than the step. One calculator jumped between all these structures, which is the likely cause of any warning on its trajectory's energy.", "known_errors": ["Against 15 barriers of small molecules on Ru, Rh, Ir and NiAl, derived from measurements (three are those of functionals that match molecular beams, one of them RPBE), the mean absolute error was 0.41 eV (46% of the mean size) in rev-vdW-DF2, 0.50 (55%) in r²SCAN+rVV10, 0.35 (39%) in optB88-vdW and 0.16 (18%) in RPBE. On average rev-vdW-DF2 put the 7 from the gas 0.56 eV (77%) too low, the 5 splittings on the surface 0.29 eV (31%) too low and the 3 recombinations 0.28 eV (22%) too high. In rev-vdW-DF2, 29 differences between them of over 0.2 eV (0.87 on average) were 58% off, and 86% had the right sign. So rev-vdW-DF2 missed our pass mark (0.2 eV and 25%, with differences under 50% off and 85% right in sign). RPBE met it. Trends between faces are barely tested. No measured case had a halogen, a precursor or a large ligand, or was on Mo or a silicide.", "A random 162 steps were searched again on PET-MAD alone, about three times as hard and from another seed. In rev-vdW-DF2 its top was over 0.1 eV lower (about 14% of a typical barrier) in 24, and that much higher in 11. Only 10 of the lower ones were converged saddles that lead to the products, and those were at most 0.5 eV lower.", "As a test of the program alone, VASP made r²SCAN+rVV10 single points on the same structures for 1099 steps of smaller fragments without spin. Its barriers differed from our DFT code's by a mean 0.004 eV (0.6% of their mean size), and by at most 0.03."], "outcome": "The top is a saddle that was converged on DFT's forces, with a negative curvature along its mode. DFT relaxations from its two sides gave the structures before and after it. Those could stop at 0.05 eV/Å, so either may be a shelf and no true minimum.", "top_above_the_reactants_eV": {"rev-vdW-DF2": 0.71, "r²SCAN+rVV10": 0.77, "optB88-vdW": 0.67, "RPBE": 0.77, "range": "0.10 eV, 14% of their mean size (0.10 eV without RPBE)"}, "reaction_energy_eV": {"rev-vdW-DF2": 0.64, "r²SCAN+rVV10": 0.7, "optB88-vdW": 0.62, "RPBE": 0.66, "range": "0.08 eV, 12% of their mean size (0.08 eV without RPBE)", "signs": "agree"}, "rates": {"about": "By transition-state theory, at kT/h over the highest in free energy of the top and the two sides, with no tunnelling, diffusion or count of equivalent paths. Where two fragments meet, a constant is per site, and is to be multiplied by both coverages. The adsorbate's atoms vibrate harmonically on a rigid slab, with imaginary modes and those under 50 cm⁻¹ raised to that, which understates the entropy of what is loosely bound.", "°C": [200, 300, 400], "forward": {"rev-vdW-DF2_zero_point_change_to_the_top_eV": -0.15, "rev-vdW-DF2_prefactor_over_the_top_at_300_°C_per_s": "2.6e+12", "log10_rate_constant_per_s": {"rev-vdW-DF2": [6.4, 7.5, 8.2], "r²SCAN+rVV10": [5.7, 6.9, 7.7], "optB88-vdW": [6.8, 7.8, 8.5], "RPBE": [5.7, 6.9, 7.8], "range": [1.1, 0.9, 0.8], "range_without_RPBE": [1.1, 0.9, 0.8]}}, "backward": {"rev-vdW-DF2_zero_point_change_to_the_top_eV": -0.02, "rev-vdW-DF2_prefactor_over_the_top_at_300_°C_per_s": "5.7e+12", "log10_rate_constant_per_s": {"rev-vdW-DF2": [12.2, 12.3, 12.4], "r²SCAN+rVV10": [12.1, 12.3, 12.4], "optB88-vdW": [12.3, 12.4, 12.5], "RPBE": [11.8, 11.9, 12.1], "range": [0.5, 0.5, 0.4], "range_without_RPBE": [0.2, 0.1, 0.1]}}}, "in_rev-vdW-DF2": {"apart": {"H2O*": "O to 1 Co", "I*": "I to 1 Co and 1 Si", "HI*": "I to 1 Co", "OH*": "O to 1 Co and 1 Si"}, "along_the_path": {"before": {"eV_against_the_top_on_the_structures_mesh": -0.58, "parting_O1–H2_Å": 1.02, "forming_H2–I4_Å": 2.4, "bonded": "O to 1 Si; I to 1 Co"}, "top": {"eV_against_the_top_on_the_structures_mesh": 0.0, "parting_O1–H2_Å": 2.79, "forming_H2–I4_Å": 1.65, "bonded": "O to 1 Si; I to 1 Co"}, "after": {"eV_against_the_top_on_the_structures_mesh": -0.04, "parting_O1–H2_Å": 4.03, "forming_H2–I4_Å": 1.66, "bonded": "O to 1 Co and 1 Si; I to 1 Co"}}, "at_the_top": {"bonds_to_the_slab_Å": {"O1–Si(s)": [1.72], "I4–Co(s)": [2.58]}, "own_bonds_Å": {"O1–H3": 0.98, "H2–I4": 1.65}, "bader_charge_e": -0.69, "bader_charges_e": {"O1": -1.35, "H2": -0.04, "H3": 0.55, "I4": 0.15}, "work_function_eV": {"clean": 4.79, "with_it": 4.45}, "d_band_centre_of_the_bonded_atoms_when_clean_eV": -1.05, "largest_move_of_a_slab_atom_Å": 0.13, "wavenumbers_cm-1": "50i 34 41 91 138 159 436 494 559 814 2041 3586", "structure_Å": "O1 0.00 0.00 1.67; H2 -0.07 -2.55 2.78; H3 -0.92 -0.29 1.79; I4 -0.12 -4.19 2.60; Si(s) 0.60 -0.36 0.10; Co(s) -0.46 -4.42 0.05"}}, "notes_on_the_results": {"doubts": ["OH* has a moment, but r²SCAN+rVV10 would make the whole slab a magnet. So that method ran without spin, and its energy includes rev-vdW-DF2's change with spin, of -0.00 eV."]}, "run_times": ["a search for a fragment's poses with the learned potential PET-MAD (99 atoms): 187 s on 16 vCPUs (AMD EPYC).", "a search for a step's saddles with the learned potential PET-MAD (100 atoms): 1,368 s on 16 vCPUs (AMD EPYC).", "rev-vdW-DF2 search for a saddle and its ends in our DFT code, with the learned potential PET-MAD choosing the steps, 2 runs (100 atoms): 558 to 763 s each on 16 vCPUs (AMD EPYC).", "rev-vdW-DF2 relaxation of a slab in our DFT code (96 atoms): 26 s on 16 vCPUs (AMD EPYC).", "rev-vdW-DF2 single point on a slab in our DFT code, with a search for lower electronic states, 3 runs (96 to 100 atoms): 18 to 681 s each on 16 vCPUs (AMD EPYC).", "r²SCAN+rVV10 single point on a slab in our DFT code, with a search for lower electronic states, 2 runs (96 to 100 atoms): 173 to 254 s each on 16 vCPUs (AMD EPYC).", "optB88-vdW single point on a slab in our DFT code, with a search for lower electronic states, 2 runs (96 to 100 atoms): 42 to 76 s each on 16 vCPUs (AMD EPYC).", "RPBE single point on a slab in our DFT code, with a search for lower electronic states, 2 runs (96 to 100 atoms): 36 to 65 s each on 16 vCPUs (AMD EPYC).", "searches for saddles and their ends with a learned potential, and not DFT (100 atoms): 30 s on one shared H100.", "rev-vdW-DF2 force constants of an adsorbate by finite differences in our DFT code (100 atoms): 426 s on 16 vCPUs (AMD EPYC)."]}